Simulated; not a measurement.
{"formula": "Pd5Au2Sn", "space_group": "I4/mmm", "property": "Mössbauer parameters", "of": {"nucleus": "197Au"}, "method": {"name": "r²SCAN", "program": "dft", "known_error": "Those of linear gold(I) were 11 to 38% too small, and those of square-planar gold(III) up to 1.9 mm/s off, most of all where the measured one is near zero."}, "notes": ["Spin–orbit coupling is left out, which can move the gradients at and beside Au and Sn. In our tests it moved some heavy elements' by next to nothing, and Bi's in Bi₂Se₃ by over half."], "values": {"sites": {"Au": {"isomer_shift_mm_per_s": null, "quadrupole_splitting_mm_per_s": 0.28, "Vzz_1e21_V_per_m2": 2.65, "asymmetry": 0, "Vzz_axis": "along c"}}}, "structure": {"cell": {"a": 4.124, "c": 15.127}, "sites": [["Pd", "2a", 0, 0, 0], ["Pd", "8g", 0, 0.5, 0.1221], ["Au", "4e", 0, 0, 0.2487], ["Sn", "2b", 0, 0, 0.5]], "relaxed_in": "r²SCAN", "starting_structure": "a calculated one from the Alexandria database"}, "ground_state": {"method": "r²SCAN", "program": "dft", "energy_above_hull_meV_per_atom": 0, "magnetic_order": "none"}, "notes_on_the_results": {"notes": ["The parameters are for atoms at rest. Velocities are for the γ ray of 77.3 keV. The splitting has the sign of eQVzz, for the ground level's tabulated quadrupole moment Q of +547 mb (Stone, IAEA, INDC(NDS)-0833, 2021).", "At Au the isomer shift comes out as +0.53 mm/s.", "By Löwdin's projections in the DFT code, Au's d orbitals hold 9.74 electrons, and dxy + dx²−y² − (dxz + dyz)/2 − dz² is +0.01, with z along the axis of Vzz. These counts move charge from anions to cations, so they compare only between sites with like neighbours, and to about 0.03 electron. A positive imbalance makes Vzz more positive, but uneven p orbitals, which aren't counted, often outweigh it.", "The isomer shift is against a source in Pt, from the density at the nucleus by a straight line that is fitted to the measured shifts of 12 sites. It misses those by nearly a fifth of their range, so the shift isn't given as a value."]}, "run_times": {"this_property": ["r²SCAN single point with electric field gradients (8 atoms, 3,087 k-points): 2.0 min on 4 vCPUs (Intel Xeon).", "r²SCAN single point with electric field gradients on a coarser k-mesh as a check (8 atoms, 1,728 k-points): 45 s on 4 vCPUs (Intel Xeon).", "r²SCAN single point (8 atoms, 800 k-points): 26 s on 4 vCPUs (AMD EPYC).", "Together these used 13 vCPU-minutes."]}}